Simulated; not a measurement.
{"formula": "C2H4N4O", "space_group": "P2_1/c", "property": "electric field gradients and quadrupole couplings", "method": {"name": "r²SCAN+rVV10", "program": "dft", "known_error": "In our tests on 74 crystals, 83 quadrupole couplings of various elements lay typically 10% from the measured ones, and within 25% four times in five, though small ones can be far off."}, "notes": ["The gradients are for atoms at rest. Vzz is the tensor's principal value of largest size. A coupling is the size of eQVzz/h, for the isotope's tabulated quadrupole moment Q (Stone, IAEA, INDC(NDS)-0833, 2021). A site's number counts its element's sites in the structure's order.", "Our tests had no ²H, and no ¹⁴N in a molecule. Where water or a CH₃, NH₃ or NH₄ group turns, a measured coupling is an average, and can be far smaller.", "The remaining notes are on the crystal's structure and ground state.", "In a crystal of molecules, the gap in r²SCAN+rVV10 was typically 35 to 45% narrower than by G₀W₀ in our tests."], "caution": "Some of these results are doubtful; see the notes after them.", "structure": {"cell": {"a": 6.304, "b": 5.088, "c": 13.565, "beta": 108.73}, "sites": [["C", "4e", 0.1586, 0.2367, 0.4085], ["C", "4e", 0.2653, 0.2177, 0.5252], ["H", "4e", 0.0551, 0.0179, 0.2746], ["H", "4e", 0.1717, 0.6611, 0.8884], ["H", "4e", 0.1533, 0.1872, 0.0616], ["H", "4e", 0.4227, 0.1718, 0.0467], ["O", "4e", 0.1019, 0.0422, 0.87], ["N", "4e", 0.1314, 0.0168, 0.3535], ["N", "4e", 0.3077, 0.559, 0.0576], ["N", "4e", 0.3491, 0.6028, 0.1505], ["N", "4e", 0.387, 0.6678, 0.2342]], "relaxed_in": "r²SCAN+rVV10", "starting_structure": "a measured one from the Crystallography Open Database"}, "values": {"sites": {"C1": {"Vzz_1e21_V_per_m2": 3.75, "asymmetry": 0.28}, "C2": {"Vzz_1e21_V_per_m2": 3.59, "asymmetry": 0.26}, "H1": {"Vzz_1e21_V_per_m2": 3.04, "asymmetry": 0.17, "isotope": "2H", "quadrupole_coupling_size_MHz": 0.21, "highest_NQR_line_MHz": 0.166}, "H2": {"Vzz_1e21_V_per_m2": 3.3, "asymmetry": 0.14, "isotope": "2H", "quadrupole_coupling_size_MHz": 0.228, "highest_NQR_line_MHz": 0.179}, "H3": {"Vzz_1e21_V_per_m2": 2.55, "asymmetry": 0.08, "isotope": "2H", "quadrupole_coupling_size_MHz": 0.176, "highest_NQR_line_MHz": 0.136}, "H4": {"Vzz_1e21_V_per_m2": 2.66, "asymmetry": 0.07, "isotope": "2H", "quadrupole_coupling_size_MHz": 0.184, "highest_NQR_line_MHz": 0.141}, "O": {"Vzz_1e21_V_per_m2": -13.2, "asymmetry": 0.57, "isotope": "17O", "quadrupole_coupling_size_MHz": 8.16, "highest_NQR_line_MHz": 2.32}, "N1": {"Vzz_1e21_V_per_m2": -5.63, "asymmetry": 0.36, "Vzz_axis": "at 88° to the line to its nearest atom, an H", "isotope": "14N", "quadrupole_coupling_size_MHz": 2.78, "highest_NQR_line_MHz": 2.33}, "N2": {"Vzz_1e21_V_per_m2": 9.95, "asymmetry": 0.46, "Vzz_axis": "at 18° to its shortest bond (to N)", "isotope": "14N", "quadrupole_coupling_size_MHz": 4.92, "highest_NQR_line_MHz": 4.25}, "N3": {"Vzz_1e21_V_per_m2": 1.29, "asymmetry": 0.83, "Vzz_axis": "at 58° to its shortest bond (to N)", "isotope": "14N", "quadrupole_coupling_size_MHz": 0.639, "highest_NQR_line_MHz": 0.611}, "N4": {"Vzz_1e21_V_per_m2": 4.98, "asymmetry": 0.43, "Vzz_axis": "at 89° to its shortest bond (to N)", "isotope": "14N", "quadrupole_coupling_size_MHz": 2.46, "highest_NQR_line_MHz": 2.11}}}, "ground_state": {"method": "r²SCAN+rVV10", "program": "dft", "energy_above_hull_meV_per_atom": 300, "magnetic_order": "none"}, "notes_on_the_results": {"notes": ["By Löwdin's projections, N1's p orbital along the axis of Vzz holds 1.61 electrons, and the two across it 1.30 each on average; N2's p orbital along the axis of Vzz holds 1.00 electrons, and the two across it 1.44 each on average; N4's p orbital along the axis of Vzz holds 1.02 electrons, and the two across it 1.26 each on average. These counts move charge from anions to cations, so they compare only between sites with like neighbours, and to about 0.03 electron. In our tests such counts followed large changes of a gradient, but not always those of about 10%.", "Where the asymmetry is near 1, Vzz's sign and axis say little.", "The remaining notes are on the crystal's structure and ground state.", "Its volume ends 6% smaller than in the measured structure from which it began. The calculation leaves out thermal and zero-point expansion."]}, "run_times": {"this_property": ["r²SCAN+rVV10 single point with electric field gradients (44 atoms, 100 k-points): 14 s on 16 vCPUs (AMD EPYC).", "r²SCAN+rVV10 single point (44 atoms, 100 k-points): 24 s on 16 vCPUs (AMD EPYC).", "Together these used 10 vCPU-minutes."]}}